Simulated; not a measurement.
{"formula": "MgTe", "space_group": "P4/m", "property": "orbital make-up of the electronic states", "method": {"name": "r²SCAN+rVV10, with Löwdin's projections of the states", "program": "our DFT code", "known_error": "In our tests on 61 crystals, our DFT code and VASP agreed within 0.05 eV on a centre and 1 point on a share nine times in ten, but another choice of orbitals often changes a share by 10 to 60% of itself, and typically moves a centre by 0.1 eV, or by 0.3 for an early metal's d and 0.7 for a metal's p."}, "notes": ["Our DFT code projects the states on free atoms' orbitals, made orthogonal by Löwdin's method, and our own script averages over energy, so counts and shares are approximate.", "A shell's centre is the mean energy of the middle 80% of its filled states, over all its element's atoms, and its marks are the means around their 10% and 90% points. Its count includes its share of the bonds, so a formally empty shell has one too.", "Energies are from the valence-band top, and states are counted down to −17 eV. A shell may have gaps between its marks, so its centre is a mean and needn't be a level. Weight in a distant band can pull a mark far out, and the centre too.", "The shares of the highest filled and the lowest empty state are means over any states that are degenerate with them. Those within 0.3 eV can differ, since a flatter band nearby can outweigh that state.", "These states are calculated without spin–orbit coupling, which would split Te 5p.", "The remaining notes are on the crystal's structure and ground state.", "The gap in r²SCAN+rVV10 is typically 20 to 30% too narrow, by our tests.", "With spin–orbit coupling a gap in r²SCAN+rVV10 is usually too narrow, so it needn't be nearer the real one than the gap without."], "caution": "Some of these results are doubtful; see the notes after them.", "structure": {"cell": {"a": 12.214, "c": 4.595}, "sites": [["Mg", "4j", 0.0726, 0.3822, 0], ["Mg", "4k", 0.1261, 0.7146, 0.5], ["Te", "4j", 0.1635, 0.5908, 0], ["Te", "4k", 0.1021, 0.2581, 0.5]], "relaxed_in": "r²SCAN+rVV10", "starting_structure": "a calculated one from the Alexandria database"}, "values": {"filled_shells": {"Te 5s": {"electrons_per_atom": 1.9, "centre_eV": -9.8, "lower_mark_eV": -10.2, "upper_mark_eV": -8.9}, "Te 5p": {"electrons_per_atom": 5.3, "centre_eV": -1.25, "lower_mark_eV": -2.9, "upper_mark_eV": -0.3}}, "shares_within_0.3_eV_of_the_valence_band_top_percent": {"Te 5p": 97, "the rest": 3}, "shares_within_0.3_eV_of_the_conduction_band_bottom_percent": {"Te 5p": 9, "Te 5s": 7, "the rest": 84}, "shares_of_the_highest_filled_state_percent": {"Te 5p": 98, "the rest": 2}, "shares_of_the_lowest_empty_state_percent": {"Te 5s": 20, "Te 5p": 8, "the rest": 72}}, "ground_state": {"method": "r²SCAN+rVV10", "program": "our DFT code", "energy_above_hull_meV_per_atom": 120, "magnetic_order": "none"}, "notes_on_the_results": {"notes": ["The rest of the states lies in shells that aren't named, such as most elements' outer s, or in no orbital, as between the atoms. At the conduction-band bottom it is so large that the named shells are a poor description. Most metals' empty p shells aren't projected on, so their neighbours' counts and shares take in part of that weight.", "The remaining notes are on the crystal's structure and ground state.", "The crystal lies 120 meV per atom above another structure of this formula, a measured one (COD 1538744) in space group P6_3mc."]}, "run_times": {"this_property": ["Our DFT code, r²SCAN+rVV10 single point with density of states (16 atoms, 54 k-points, 300-point k-mesh for the density of states): 57 s on 16 vCPUs (Intel Xeon)."]}}